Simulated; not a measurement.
{"formula": "Ca2Pt3Cu", "space_group": "P6_3/mmc", "property": "relaxed structure and formation energy", "method": {"name": "r²SCAN", "program": "our DFT code", "known_error": "On alloys and other crystals with few anions or none in our tests, it missed measured formation enthalpies by 0.05 eV per atom and volumes by 1.5% on average. Its competing phases and elements may have used any of our builds. Put on one zero, their energies agreed within 0.13 meV per atom in nine of ten, but about one magnetic run in fifty ended in another state."}, "notes": ["A learned potential took the relaxation's first steps, and DFT finished it. No distortion of lower symmetry was looked for, except any that an order of spins or orbitals brings, so the crystal may be unstable against one.", "The values with spin–orbit coupling rest on a further run, with no atom moved. All the others leave it out. In our tests on six compounds, our DFT code and VASP differed by 0.01 eV per atom on average in the coupling's effect on the formation energy.", "The hull is built from a list of measured and predicted phases of these elements, in the same method. Most of those were relaxed by a learned potential and then loosely by DFT, which in a few left the potential's cell as it was.", "In our tests the cohesive energies of 22 transition metals missed by 0.4 eV per atom on average, and a compound carries its elements' errors in proportion.", "The states at the Fermi level are averaged over about 0.1 eV.", "The formation energy is relative to fcc Ca, fcc Pt and fcc Cu."], "structure": {"cell": {"a": 5.47, "c": 8.384}, "sites": [["Ca", "4f", "1/3", "2/3", 0.0636], ["Pt", "6h", 0.8329, 0.6658, 0.25], ["Cu", "2a", 0, 0, 0]], "relaxed_in": "r²SCAN", "before_relaxation": {"source": "a calculated one from the Alexandria database", "space_group": "P6_3/mmc", "cell": {"a": 5.52, "c": 8.469}, "sites": [["Ca", "4f", "1/3", "2/3", 0.0641], ["Pt", "6h", 0.8324, 0.6648, 0.25], ["Cu", "2a", 0, 0, 0]]}}, "values": {"formation_energy_eV_per_atom": -0.865, "energy_above_hull_meV_per_atom": 25, "cohesive_energy_eV_per_atom": 5.05, "band_gap_eV": 0.0, "states_at_fermi_level_per_eV_per_atom": 0.44, "unenhanced_sommerfeld_coefficient_mJ_per_K2_per_mol_of_atoms": 1.04, "density_g_per_cm3": 11.14, "volume_Å3_per_atom": 18.11, "magnetic_order": "none", "formation_energy_with_spin_orbit_eV_per_atom": -0.843, "band_gap_with_spin_orbit_eV": 0.0, "states_at_fermi_level_with_spin_orbit_per_eV_per_atom": 0.43, "dimensions_of_bonding": 3, "is_polar": false, "nearest_neighbours_Å": {"Pt–Cu": 2.63, "Ca–Pt": 3.07}, "neighbours": {"Ca": "9 Pt (3 at 3.07 and 6 at 3.15 Å), 4 Ca (1 at 3.13 and 3 at 3.33 Å) and 3 Cu at 3.20 Å", "Pt": "2 Cu at 2.63 Å, 4 Pt (2 at 2.73 and 2 at 2.74 Å) and 6 Ca (2 at 3.07 and 4 at 3.15 Å) [icosahedron]", "Cu": "6 Pt at 2.63 Å and 6 Ca at 3.20 Å [icosahedron]"}, "lowest_mixture_of_other_formulas": [{"formula": "CaPt2", "space_group": "Fd-3m", "share_of_atoms": 0.5, "formation_energy_eV_per_atom": -1.024, "structure_is_from": "the Materials Project"}, {"formula": "CaPtCu", "space_group": "Imma", "share_of_atoms": 0.5, "formation_energy_eV_per_atom": -0.696, "structure_is_from": "Alexandria"}], "energy_above_that_mixture_meV_per_atom": -5}, "notes_on_the_results": {"notes": ["The crystal lies 25 meV per atom above another structure of this formula, one built by analogy with a form of Ca₂Ni₃Cu, in space group R-3m. That structure has a formation energy of −0.889 eV per atom and 18.0 Å³ per atom, and is listed with 6 atoms in its primitive cell. On its own mesh of k-points, that structure's gap is zero in r²SCAN.", "The relaxed crystal is itself among the listed phases, one from Alexandria.", "No lower state came from starting with parallel spins."]}, "run_times": {"relaxation_and_ground_state": ["The learned potential PET-MAD, first guess at the structure, which DFT may not use (12 atoms): 9 s on 4 vCPUs (AMD EPYC).", "Our DFT code, r²SCAN single point, 5 runs (12 atoms): from 14 s (245 k-points, light settings) to 30 s (486 k-points) on 4 vCPUs (Intel Xeon), summing to 1.8 min.", "Our DFT code, r²SCAN relaxation (12 atoms, 245 k-points, 4 steps): 10 s on 16 vCPUs (Intel Xeon).", "Our DFT code, r²SCAN single point with band energies (12 atoms, 245 k-points, bands at 95 k-points): 17 s on 16 vCPUs (Intel Xeon).", "Our DFT code, r²SCAN single point with density of states (12 atoms, 108 k-points, 864-point k-mesh for the density of states): 38 s on 4 vCPUs (Intel Xeon).", "Our DFT code, r²SCAN+SOC single point with density of states (12 atoms, 108 k-points, 864-point k-mesh for the density of states): 16 s on 16 vCPUs (AMD EPYC).", "Together these used 22 vCPU-minutes."]}}